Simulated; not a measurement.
{"subject": "Segregation of Sb in place of Si to the coincidence interface of tetragonal MoSi2(110) with O-terminated α-quartz SiO2(0001)", "series": ["Guests in place of Si at the coincidence interface of tetragonal MoSi2(110) with O-terminated α-quartz SiO2(0001), in which the guest changes", "Sb in place of Si at the interfaces of MoSi2 (C11b), in which the other material or the faces that meet changes"], "method": "Plane-wave PAW r²SCAN in our DFT code, at a cutoff of 540 eV, with no spin–orbit coupling, zero-point energy or entropy. The periodic cell has 260 sites and one guest for every 1.59 nm² of the interface, 13.6 Å from its images. Its size is fixed, and its second interface, whose atoms are held, is 11.6 Å away across the MoSi2. The learned potential PET-MAD proposed forms at the interface from 94 starts. r²SCAN relaxed 7 of those forms, mostly the likeliest to be lowest. The perfect crystal, in a cell of 81 sites, was searched likewise. Throughout, the perfect crystal included, the guest replaces one Si atom. It may prefer another sort of site, which isn't compared here. A guest beside a vacancy wasn't tried, and a large one may lie lower there. Nor was it tried on the sites of the SiO2 or inside that, where it may lie lower. Relaxations ran to 0.015 eV/Å, looser than the program's default, on 2 k-points with a Gaussian smearing of 0.25 eV. Each energy is a single point on 16 k-points, at a smearing of 0.15 eV, with a search for lower electronic states, extrapolated to no smearing. In those the program solves a few k-points and interpolates to the rest, which isn't its default, and the search's trials take a coarser mesh. The other cells' meshes are about as dense. The other methods are such single points on r²SCAN's lowest structures, scaled to their own volume of MoSi2: PBEsol (510 eV, lengths × 0.9978) and RPBE (510 eV, lengths × 1.0101). Neighbours are an element's atoms up to 1.25 times as far as its nearest. A segregation energy is a form's energy less that of the guest's lowest form in the perfect crystal, so a negative one means that the interface binds it. The perfect crystal's lowest form was also relaxed in r²SCAN in a cell of 432 sites. That changes its lowest energy by -0.06 eV in r²SCAN, -0.06 eV in PBEsol and -0.06 eV in RPBE, and the segregation energies count from there. Whether the guest would dissolve or precipitate isn't tested.", "known_errors": "In our tests on 6 cases at interfaces, twice the area moved the lowest segregation energy by 0.04 eV on average (8% of the mean size, and at most 0.11 eV), and the change in the work of separation by 0.07 eV on average (8% of the mean size, and at most 0.18 eV). Harder searches on other potentials found a form over 0.05 eV lower, in the bulk or at the interface, in none of 20 random cases, and on the faces in 4 of 20. None of those tests had a compound wire or SiO2. In MoSi2 and WSi2 a defect's energy can converge slowly with the cell's size. So a weak binding's sign may differ at a lower coverage. ", "lab_check": "Too few measurements could be compared to pass or fail our segregation energies at interfaces. Against the only one, a loosely measured enthalpy at Al's interface with Al₂O₃, r²SCAN bound the guest too weakly, by 57% of the measured size.", "clean_interface": {"method": "r²SCAN", "surface_cells_of_wire_and_partner": [9, 7], "angle_between_their_shortest_lattice_vectors_deg": 19.0, "wire_strain_percent": 0, "partner_principal_strains_percent": [4.4, 4.0], "wire_thickness_A": 11.6, "partner_thickness_A": 11.3, "wire_atoms_in_a_full_layer": 27, "wire_atoms_added_at_the_interface": 6, "wires_outer_layers": [{"atoms": 6, "spacing_from_the_partners_first_layer_A": 0.84}, {"atoms": 27, "spacing_from_the_partners_first_layer_A": 2.99}], "pairs_across_the_interface": {"Mo-O": {"shortest_A": 1.95, "within_2.64_A": {"pairs_per_nm2": 2.5, "mean_A": 2.26}}, "Mo-Si": {"shortest_A": 3.43}, "Si-O": {"shortest_A": 1.62, "within_2.12_A": {"pairs_per_nm2": 7.5, "mean_A": 1.64}}, "Si-Si": {"shortest_A": 2.95}}, "work_of_separation_J_m2": 5.44, "parted_face": "The faces keep the interface's own arrangement or number of atoms, so they aren't both perfect.", "work_of_adhesion_against_a_perfect_face_J_m2": 4.83, "work_of_parting_one_layer_within_the_wire_J_m2": 3.98, "bonds_that_the_partners_bare_face_formed_A": {"O-O": [1.45, 1.6, 1.61, 1.61, 1.61, 1.62]}, "partner": "Every layer of it has distorted, by 0.36 to 0.96 Å.", "found_by": "learned potentials' searches over translations and the number of the wire's formula units, with the lowest forms relaxed in r²SCAN. The orientation and termination were chosen, and the interface was kept sharp.", "antisites": "The clean interface already has Mo on a site of the crystal's Si (1.3 Å from the plane). Sites here are named by their atoms in the clean cell. So a guest or vacancy in such an atom's place is really on the other sublattice, and its binding includes that antisite's removal, while the other element in its place restores the crystal's order."}, "in_the_perfect_crystal": [{"form": "in place of Si", "r²SCAN": {"site_without_the_guest": {"neighbours": "9 Si at a mean 2.88 Å and 5 Mo at a mean 2.60 Å", "Voronoi_volume_A3": 13.4}, "guest_to_neighbours_A": {"Mo": [2.65, 2.67, 2.67, 2.67, 2.67], "Si": [2.69, 2.72, 2.72, 2.72, 2.72, 3.22, 3.22, 3.22, 3.22]}, "guest_Voronoi_volume_A3": 14.5, "largest_move_of_the_host_A": 0.11, "guest_Bader_charge_e": -0.04}}], "at_the_interface": [{"form": "in place of Si, 1.7 Å from the plane (the roomiest site)", "such_places_per_nm2": 0.63, "r²SCAN": {"site_without_the_guest": {"neighbours": "5 Mo at a mean 2.63 Å, 5 Si at a mean 2.86 Å and 2 O at a mean 3.64 Å", "Voronoi_volume_A3": 17.9}, "guest_off_that_site_A": 0.52, "guest_to_neighbours_A": {"Mo": [2.68, 2.76, 2.82, 2.85, 3.0], "Si": [2.71, 2.94, 3.11], "O": [3.18, 3.76, 3.85]}, "guest_Voronoi_volume_A3": 22.2, "largest_move_of_the_host_A": 0.31, "guest_Bader_charge_e": -0.22, "segregation_energy_eV": -1.87}}, {"form": "in place of Si, 0.7 Å from the plane", "such_places_per_nm2": 0.63, "r²SCAN": {"site_without_the_guest": {"neighbours": "4 Si at a mean 2.61 Å and 4 Mo at a mean 2.62 Å", "Voronoi_volume_A3": 17.4}, "guest_off_that_site_A": 1.01, "guest_to_neighbours_A": {"Si": [2.8, 2.82, 2.86, 2.91, 3.14, 3.39, 3.49], "Mo": [2.88, 2.89, 2.93, 3.57], "O": [3.21, 3.31, 3.44, 3.82, 3.87]}, "guest_Voronoi_volume_A3": 21.1, "largest_move_of_the_host_A": 0.17, "guest_Bader_charge_e": 0.02, "segregation_energy_eV": -1.72}}, {"form": "in place of Si, 1.7 Å from the plane", "such_places_per_nm2": 0.63, "r²SCAN": {"site_without_the_guest": {"neighbours": "5 Si at a mean 2.75 Å and 4 Mo at a mean 2.61 Å", "Voronoi_volume_A3": 16.9}, "guest_off_that_site_A": 0.43, "guest_to_neighbours_A": {"Mo": [2.7, 2.74, 2.74, 2.97], "Si": [2.77, 2.79, 2.84, 3.03, 3.12, 3.14], "O": [3.28, 3.45]}, "guest_Voronoi_volume_A3": 19.4, "largest_move_of_the_host_A": 0.15, "guest_Bader_charge_e": -0.02, "segregation_energy_eV": -1.68}}, {"form": "in place of Si, 1.7 Å from the plane", "such_places_per_nm2": 0.63, "r²SCAN": {"site_without_the_guest": {"neighbours": "4 Si at a mean 2.73 Å, 5 Mo at a mean 2.65 Å and 2 O at a mean 3.58 Å", "Voronoi_volume_A3": 17.2}, "guest_off_that_site_A": 0.39, "guest_to_neighbours_A": {"Mo": [2.69, 2.73, 2.77, 2.9, 2.9], "Si": [2.73, 2.84, 2.94, 3.21, 3.36], "O": [3.18, 3.63]}, "guest_Voronoi_volume_A3": 20.4, "largest_move_of_the_host_A": 0.25, "guest_Bader_charge_e": -0.11, "segregation_energy_eV": -1.68}}, {"form": "in place of Si, 1.7 Å from the plane", "such_places_per_nm2": 0.63, "r²SCAN": {"site_without_the_guest": {"neighbours": "3 Si at a mean 2.60 Å, 5 Mo at a mean 2.64 Å and 2 O at a mean 3.54 Å", "Voronoi_volume_A3": 17.0}, "guest_off_that_site_A": 0.38, "guest_to_neighbours_A": {"Si": [2.65, 2.84, 2.94, 3.24], "Mo": [2.7, 2.73, 2.76, 2.83, 2.9], "O": [3.17, 3.43]}, "guest_Voronoi_volume_A3": 19.9, "largest_move_of_the_host_A": 0.17, "guest_Bader_charge_e": -0.11, "segregation_energy_eV": -1.68}}, {"form": "in place of Si, 0.7 Å from the plane", "such_places_per_nm2": 0.63, "r²SCAN": {"site_without_the_guest": {"neighbours": "6 Si at a mean 2.78 Å and 4 Mo at a mean 2.61 Å", "Voronoi_volume_A3": 17.1}, "guest_off_that_site_A": 1.04, "guest_to_neighbours_A": {"Si": [2.69, 2.71, 2.96, 2.98], "Mo": [2.8, 2.8, 3.03], "O": [3.21, 3.22, 3.49, 3.63, 3.76, 3.94]}, "guest_Voronoi_volume_A3": 21.7, "largest_move_of_the_host_A": 0.23, "guest_Bader_charge_e": -0.06, "segregation_energy_eV": -1.65}}, {"form": "in place of Si, 0.5 Å from the plane, towards the SiO2 (the tightest site)", "such_places_per_nm2": 0.63, "r²SCAN": {"site_without_the_guest": {"neighbours": "2 O at a mean 1.62 Å", "Voronoi_volume_A3": 14.1}, "guest_off_that_site_A": 0.55, "guest_to_neighbours_A": {"O": [2.02, 2.03], "Mo": [2.68]}, "guest_Voronoi_volume_A3": 18.7, "largest_move_of_the_host_A": 0.65, "guest_Bader_charge_e": 1.15, "segregation_energy_eV": 0.07}}], "lowest_form": {"segregation_energy_eV": {"r²SCAN": -1.87, "PBEsol": -1.73, "RPBE": -1.79}, "agreement": "The methods agree on the sign. In r²SCAN, PBEsol and RPBE the interface binds the guest. They span 0.14 eV, or 7% of the largest.", "second_code": "On the same structures and the relaxations' k-points, VASP's r²SCAN differs from our DFT code's by -0.018 eV, or 1.0% of the value."}, "cohesion": {"method": "The cell is parted between its two materials by 13 Å of vacuum, with a dipole correction, and relaxed. The change in the work of separation is the guest's energy on the faces less that in its lowest form at the interface (Rice and Wang's measure), so a positive one strengthens it and a negative one embrittles it. This is ideal brittle parting, with no plasticity, and it matters only as far as the guest gathers there. r²SCAN relaxed 4 of the potential's forms on the faces. The two materials stay joined at the cell's second interface.", "lab_check": "This sort missed its lab check, of the sign of a guest's effect on adhesion. With the guest in the lowest form that counted on either face, r²SCAN (in some cases r²SCAN+rVV10) had the right sign in 12 of 13 cases where it lowers a measured adhesion, and in 6 of 11 where it raises one (3 of 11 before we found values on oxides' faces unsound, and stopped counting them). With the guest kept on the wire's face those were 9 of 13 and 9 of 11. Most of the measurements are loose, and a bare face can be far more reactive than a real one.", "doubts": ["The bare oxygen-rich face is far more reactive than a real one, and the lowest way of pairing its oxygens wasn't searched for.", "Some of these results are doubtful; see the notes after them."], "with_the_guest_on_the_face_of_the_wire": {"form": "in place of Si, 0.2 Å beyond the outermost plane of the face of MoSi2", "r²SCAN": {"site_without_the_guest": {"neighbours": "2 Si at a mean 2.33 Å and 2 Mo at a mean 2.91 Å"}, "guest_to_neighbours_A": {"Si": [2.54, 2.56], "Mo": [3.15, 3.16]}, "largest_move_of_the_host_A": 0.22, "guest_Bader_charge_e": -0.14, "change_in_work_function_eV": -0.04, "segregation_energy_eV": -3.61}, "change_in_work_of_separation_eV_per_guest": {"r²SCAN": -1.74, "PBEsol": -1.73, "RPBE": -1.64}, "at_this_coverage": {"r²SCAN": {"J_m2": -0.17, "percent_of_the_clean_work": -3.2}}, "agreement": "The methods agree on the sign. In r²SCAN, PBEsol and RPBE it lowers the work of this parting, which may not be the easiest. They span 0.10 eV, or 6% of the largest."}, "with_the_guest_on_the_face_of_the_other_material": "No value is given. That parting may be the easier one.", "notes_on_the_results": {"doubts": ["The host's moves on the faces count from a stored cell, which moves by up to 0.2 Å with no guest.", "In r²SCAN, PBEsol and RPBE, on the faces, the cell without the guest is magnetic, and the guest can change its moments.", "The clean MoSi2 parts more easily within itself, so this isn't where the joint would break, and its own atoms may also gain by staying on the other face.", "So its faces are metastable, and the value of a guest that disturbs them is unsure by up to about 2.0 eV."]}}, "structure": {"about": "The lowest form at the interface, relaxed in r²SCAN, in Å, from the guest outwards. The interface is normal to z.", "cell": [[13.552, 0.0, 0.0], [6.744, 11.755, 0.0], [-0.234, 0.089, 22.927]], "atoms": "Sb 0.00 0.00 0.00; Mo 2.18 -1.43 -0.61; Si -0.14 -2.64 -0.58; Mo -0.14 2.73 -0.39; Mo 2.42 1.34 0.55; Mo -2.49 -1.27 -0.53; Si -2.55 1.36 -0.52; Mo 0.97 0.69 -2.75; Si -1.28 -0.63 -2.77; O 0.04 2.69 1.70; Si 1.00 -1.94 -2.76; Si -1.26 1.97 -2.70; Si -3.12 -0.71 1.69; O 2.81 0.82 2.36; O -2.20 -0.99 3.00; Si 3.22 -0.64 -2.78; Si 0.97 3.25 -2.69; O -0.83 -3.33 2.67; Si 4.33 -0.06 -0.60; Mo 2.14 -3.87 0.08; Mo -1.27 -3.25 -2.77; Si 2.19 3.88 -0.50; Si -1.35 -2.19 3.71; Mo -3.54 0.66 -2.78; Si -2.40 -3.85 -0.48; Si -0.50 3.39 3.03; Si 0.03 -4.28 1.70; Si -2.40 3.90 -0.50; Si 3.21 1.95 -2.71; O -0.08 -1.53 4.41; Si -4.73 0.03 -0.61; O -1.65 2.51 3.80; Si -3.54 -1.95 -2.75; Si 3.61 -0.19 3.34; O -4.43 0.07 2.30; O 2.54 -1.08 4.18; O 1.65 -4.14 2.30; Si -0.13 0.02 -5.03; Mo 4.44 2.55 -0.46; Si 4.38 -2.69 -0.50; Mo -0.13 -5.17 -0.54; Si -0.14 5.25 -0.55; Si 1.03 -4.54 -2.71; Mo 3.26 -3.29 -2.78; O 4.63 -1.17 2.53; Si -4.73 -2.62 -0.49; Mo -4.71 2.63 -0.64; Mo -1.29 4.56 -2.76; Si 1.29 -1.22 5.20; O 0.72 3.68 4.06; Si -3.55 3.27 -2.77; Si 2.09 1.32 -5.00; Mo 2.11 -1.30 -5.01; O -1.15 4.84 2.61; Mo -0.15 2.62 -5.02; Si -0.15 -2.61 -5.04; Mo -2.40 -1.29 -5.01; Si -2.40 1.32 -5.01; O -2.38 -2.90 4.72; Si -2.97 2.37 4.74; O 1.07 0.17 5.98; O -4.31 2.16 3.85; Mo 5.49 0.66 -2.79; Si -2.27 5.57 1.68; Mo 3.24 4.57 -2.76; Si -5.34 1.16 3.10; O 4.56 0.63 4.37; Si -3.52 -4.56 -2.78; Si 5.49 -1.97 -2.78; Si -5.80 -0.66 -2.83; O -2.84 1.11 5.77; Si 2.48 -5.06 3.40; Si -1.26 -5.86 -2.80; Si 5.85 2.78 1.57; Si 4.38 0.02 -5.04; Si 2.13 -3.91 -5.01; Si 1.92 3.91 5.12; Si 2.10 3.93 -5.04; Si 6.63 1.21 -0.60; Si -2.39 -3.90 -5.06; Si 4.36 5.23 -0.56; Si -2.40 3.93 -5.05; O 1.55 -2.45 6.22; O 3.37 4.04 4.41; O 3.66 -4.16 4.06; Si -4.65 0.01 -5.06; Si 5.48 3.26 -2.75; O 2.03 2.65 6.12; Mo -4.62 -5.24 -0.59; O -3.61 5.46 2.64; Si -4.28 -5.40 1.73; Mo -6.98 -1.33 -0.61; Si 4.38 -2.62 -5.00; Si -3.85 -2.72 5.39; Mo 4.36 2.61 -5.05; O -5.06 -2.68 4.31; O 5.47 3.71 2.85; Mo -5.79 -3.27 -2.79; Mo -0.14 -5.22 -5.00; Si 1.48 1.39 6.96; Si 3.26 -5.87 -2.77; Si -0.18 5.21 -5.07; O 1.38 -5.61 4.43; Si -4.66 -2.61 -5.02; O 3.77 5.76 2.50; Mo 0.99 0.64 -7.25; Mo -4.68 2.63 -5.02; Si -1.31 -0.68 -7.23; O -3.90 -1.32 6.17; O -3.17 3.73 5.58; Si 4.51 4.80 3.58; O -6.33 0.36 4.09; Si -3.29 0.00 6.87; Si 0.96 -1.95 -7.36; Si -1.27 1.97 -7.33; O -5.23 -4.87 2.94; O 7.24 2.01 2.09; Si 6.68 4.02 -0.47; O -0.06 -4.58 6.33; Si 3.23 -0.76 -7.18; O -6.94 -2.79 2.56; Si 5.99 0.62 5.13; Si -6.84 -3.95 -0.52; O -1.94 -0.44 7.67; Si -7.61 -1.62 1.67; O 0.15 1.88 7.75; Si -6.11 -3.68 3.60; Si 0.75 -3.48 7.20; Mo -1.26 -3.26 -7.24; Mo -3.55 0.66 -7.23; O 1.62 5.29 5.92; Si 0.96 3.27 -7.39; Si 3.20 2.07 -7.32; O 4.84 -2.92 6.04; Si -3.52 -1.97 -7.34; O 2.63 0.84 7.95; Si 6.60 1.31 -5.06; O -0.34 -2.61 8.03; O -1.23 4.13 7.29; Si 4.34 5.23 -5.07; Si 7.76 1.98 -2.79; O -4.09 -4.00 6.31; Mo 3.26 -3.26 -7.23; Si -2.58 4.76 6.67; Si 0.95 -4.57 -7.23; Mo -4.65 -5.22 -5.03; Mo -6.94 -1.28 -5.04; O 6.05 -0.57 6.23; Si -5.78 -5.88 -2.80; O 6.18 2.07 5.78; Mo -1.29 4.59 -7.31; Si -3.54 3.25 -7.32; Si -1.26 -1.46 8.73; Si -0.50 3.22 8.40; O -4.46 0.58 7.82; O 4.21 -1.34 7.93; Si 5.46 -1.83 7.04; O 5.47 5.73 4.49; Si 6.61 3.93 -5.02; Mo 3.23 4.61 -7.28; Mo 5.51 0.65 -7.36; Si -3.53 -4.53 -7.33; Si -0.29 0.03 -9.33; O 1.86 -4.26 8.10; Si -5.81 -0.67 -7.30; Si 5.52 -1.95 -7.36; Si -6.91 -3.91 -5.05; Mo 7.73 4.59 -2.77; Si -1.23 -5.84 -7.33; Si 3.40 -0.28 8.83; O -7.20 -4.39 4.54; Si -8.04 -4.58 -2.77; O 4.98 3.64 7.47; O -0.28 -0.60 9.70; Si 5.47 3.30 -7.35; Mo -5.80 -3.24 -7.23; Mo 2.09 -1.40 -9.52; Mo -0.17 2.62 -9.50; Mo -2.44 -1.31 -9.47; Si 3.72 0.39 -9.14; Si 3.28 -5.87 -7.27; Si -4.61 -5.36 6.99; Si 6.42 3.22 6.87; O 0.72 4.08 9.06; O -3.75 5.08 7.75; O 2.30 -1.16 9.66; O -1.63 2.82 9.47; O -2.45 -2.14 9.56; Si -2.45 1.25 -9.80; Si -0.24 -2.57 -9.91; O 3.41 5.81 7.77; Si 2.10 -3.91 -9.28; Si 8.85 5.25 -0.54; Si -5.31 1.54 8.82; O 7.09 4.53 6.19; Si -4.64 0.05 -9.40; Si 6.83 5.88 5.37; Mo -9.14 -5.26 -0.54; Si 4.33 4.71 8.51; Si 1.01 -0.96 10.60; Si 2.51 -5.58 8.80; Si -2.47 3.83 -9.75; O 4.47 0.45 9.78; O -6.90 -2.47 7.93; Mo 4.32 2.69 -9.54; O 3.37 3.90 9.51; Si 7.76 2.00 -7.28; Mo -4.67 2.61 -9.42; Mo -0.07 -5.16 -9.57; O -4.24 2.28 9.76; Si 2.09 4.09 -9.87; Si -8.69 -4.26 5.16; Si 1.91 1.70 -10.68; Si 1.89 3.79 10.14; Si -5.77 -5.86 -7.30; Si -2.38 -4.01 -9.96; Si 4.32 -2.59 -9.78; O -5.87 -4.94 7.92; O 1.70 2.27 10.66; Si -0.15 5.25 -9.72; Si -4.67 -2.52 -9.77; O -4.87 -3.17 9.53; Si -2.84 2.57 10.50; O 7.44 2.67 7.99; O 1.72 0.04 -11.17; Si -6.24 -3.65 8.84; Si -3.59 -2.82 10.46; Si 8.86 5.23 -5.04; Mo 7.74 4.60 -7.24; O 0.88 -2.28 -11.32; O -6.41 0.72 9.68; Si 4.38 5.25 -9.46; Mo -9.16 -5.23 -5.02; Mo -4.68 -5.14 -9.43; Si 6.65 1.48 -9.58; O -2.41 1.33 11.44; Si -8.07 -4.58 -7.31; Mo -6.90 -1.35 -9.61; O 5.54 5.47 9.23; O -3.89 -1.90 -11.29; O -8.94 -5.58 6.01; Si 5.85 0.40 10.62; Si -6.81 -3.85 -9.38; O -2.97 -4.07 11.28; O -2.87 3.75 -11.43; O -0.21 -5.06 11.36; O 1.75 4.78 11.42; O 4.40 -3.71 -11.20; O -1.13 5.82 -11.16; O 5.88 1.43 -11.11; Si 6.67 3.98 -9.99; O -7.33 -4.08 9.95; Si 6.68 5.43 10.39; O 6.51 4.06 11.25; O -7.48 -0.99 11.39; O 8.14 5.46 9.69; Si 8.90 5.15 -9.39; Mo -9.22 -5.18 -9.50; Si -8.61 -4.67 10.71; O -9.73 -5.15 9.67"}, "run_times": ["relaxations with the learned potential PET-MAD, which propose the guest's sites, 3 runs (81 to 260 atoms): 55 to 2,574 s each on 16 vCPUs (AMD EPYC).", "r²SCAN relaxation in our DFT code, 3 runs (81 atoms): 50 to 138 s each on 8 vCPUs (AMD EPYC, Intel Xeon).", "r²SCAN single point, with a search for lower electronic states, in our DFT code, 4 runs (81 atoms): 229 to 414 s each on 8 vCPUs (AMD EPYC, Intel Xeon).", "PBEsol stresses of the perfect crystal, for its lattice, in our DFT code (3 atoms): 20 s on 16 vCPUs (AMD EPYC).", "PBEsol single point, with a search for lower electronic states, in our DFT code, 4 runs (81 atoms): 78 to 133 s each on 8 vCPUs (AMD EPYC).", "RPBE stresses of the perfect crystal, for its lattice, in our DFT code (3 atoms): 19 s on 16 vCPUs (AMD EPYC).", "RPBE single point, with a search for lower electronic states, in our DFT code, 4 runs (81 atoms): 99 to 173 s each on 8 vCPUs (AMD EPYC).", "r²SCAN relaxation in our DFT code, 13 runs (260 atoms): 289 to 2,188 s each on 16 vCPUs (AMD EPYC, Intel Xeon).", "r²SCAN single point, with a search for lower electronic states, in our DFT code (260 atoms): 3,473 s on 32 vCPUs (Intel Xeon).", "r²SCAN single point, with a search for lower electronic states, in our DFT code, 13 runs (260 to 432 atoms): 45 to 275 s each on one H100.", "PBEsol single point, with a search for lower electronic states, in our DFT code, 2 runs (260 atoms): 416 to 448 s each on 32 vCPUs (AMD EPYC).", "RPBE single point, with a search for lower electronic states, in our DFT code, 2 runs (260 atoms): 437 to 518 s each on 32 vCPUs (AMD EPYC, Intel Xeon).", "r²SCAN relaxation in our DFT code, in which at least one calculation stopped for want of memory, 2 runs: 2,984 to 4,709 s each on 16 vCPUs (Intel Xeon).", "r²SCAN relaxation in our DFT code, 6 runs (260 to 432 atoms): 17 to 87 s each on one H100.", "PBEsol single point, with a search for lower electronic states, in our DFT code, 5 runs (260 to 432 atoms): 20 to 108 s each on one H100.", "RPBE single point, with a search for lower electronic states, in our DFT code, 5 runs (260 to 432 atoms): 22 to 134 s each on one H100.", "rev-vdW-DF2 stresses of the perfect crystal, for its lattice, in our DFT code (3 atoms): 36 s on 16 vCPUs (Intel Xeon).", "rev-vdW-DF2 single point, with a search for lower electronic states, in our DFT code, 2 runs (81 atoms): 112 to 117 s each on 8 vCPUs (AMD EPYC).", "rev-vdW-DF2 single point, with a search for lower electronic states, in our DFT code, 2 runs (432 atoms): 22 to 34 s each on one H100."]}